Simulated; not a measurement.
{"formula": "Rb2BrCl4", "space_group": "P2_1/m", "property": "relaxed structure and formation energy", "method": {"name": "r²SCAN+rVV10", "program": "dft"}, "notes": ["The hull is built from a list of measured and predicted phases of these elements, in the same method. Most of those were relaxed by a learned potential and then loosely by DFT, which in a few left the potential's cell as it was.", "The states at the Fermi level are averaged over about 0.1 eV.", "A label such as Rb1 counts that element's sites, in the structure's order.", "The formation energy is relative to bcc Rb, solid Br₂ and Cl₂ molecules.", "Our list of phases has no other structure of this formula, so none was compared."], "caution": "Some of these results are doubtful; see the notes after them.", "values": {"formation_energy_eV_per_atom": -1.354, "energy_above_hull_meV_per_atom": 73, "cohesive_energy_eV_per_atom": 2.55, "band_gap_eV": 0.0, "states_at_fermi_level_per_eV_per_atom": 0.07, "unenhanced_sommerfeld_coefficient_mJ_per_K2_per_mol_of_atoms": 0.16, "density_g_per_cm3": 3.03, "volume_Å3_per_atom": 30.7, "magnetic_order": "none", "dimensions_of_bonding": 3, "is_polar": false, "nearest_neighbours_Å": {"Br–Cl": 2.39, "Cl–Cl": 2.69, "Rb–Cl": 3.26}, "neighbours": {"Rb1": "6 Cl (2 at 3.26, 2 at 3.28 and 2 at 3.31 Å) and 3 Br (2 at 3.40 and 1 at 3.82 Å)", "Rb2": "9 Cl (7 at 3.30 to 3.38 and 2 at 3.93 Å) [1 more Cl at 4.53 Å]", "Br": "2 Cl at 2.39 and 2.44 Å (178° apart) and 3 Rb (2 at 3.40 and 1 at 3.82 Å)", "Cl1": "1 Br at 2.39 Å and 3 Rb (2 at 3.30 and 1 at 3.38 Å)", "Cl2": "1 Br at 2.44 Å and 4 Rb (2 at 3.31 and 2 at 3.93 Å)", "Cl3": "2 Cl at 2.69 Å (180° apart) and 4 Rb at 3.26 to 3.35 Å"}, "shortest_distances_of_other_pairs_Å": {"Rb–Rb": 3.96}, "lowest_mixture_of_other_formulas": [{"formula": "RbBrCl2", "space_group": "Pa-3", "share_of_atoms": 0.571, "formation_energy_eV_per_atom": -1.278, "structure_is_from": "our own calculations"}, {"formula": "RbCl3", "space_group": "Pnma", "share_of_atoms": 0.286, "formation_energy_eV_per_atom": -1.3, "structure_is_by_analogy": true}, {"formula": "RbCl", "space_group": "Pm-3m", "share_of_atoms": 0.143, "formation_energy_eV_per_atom": -2.282, "structure_is_from": "the Materials Project"}], "energy_above_that_mixture_meV_per_atom": 73}, "structure": {"cell": {"a": 8.52, "b": 5.381, "c": 9.385, "beta": 92.63}, "sites": [["Rb", "2e", 0.0263, 0.25, 0.205], ["Rb", "2e", 0.4915, 0.25, 0.2454], ["Br", "2e", 0.0978, 0.25, 0.6101], ["Cl", "2e", 0.3762, 0.25, 0.5851], ["Cl", "2e", 0.8153, 0.25, 0.6424], ["Cl", "4f", 0.2657, 0.0004, 0.981]], "relaxed_in": "r²SCAN+rVV10", "before_relaxation": {"source": "a calculated one from the Alexandria database", "space_group": "P2_1/m", "cell": {"a": 9.372, "b": 5.409, "c": 9.985, "beta": 93.78}, "sites": [["Rb", "2e", 0.0121, 0.25, 0.1877], ["Rb", "2e", 0.5116, 0.25, 0.2341], ["Br", "2e", 0.1295, 0.25, 0.6176], ["Cl", "2e", 0.3834, 0.25, 0.5808], ["Cl", "2e", 0.8774, 0.25, 0.6579], ["Cl", "4f", 0.2676, 0.0001, 0.9986]]}}, "notes_on_the_results": {"notes": ["DFT reaches this structure both by itself and after a learned potential has taken the relaxation's first steps. No distortion of lower symmetry was looked for, except any that an order of spins or orbitals brings, so the crystal may be unstable against one.", "The crystal's relaxation moved far from the starting structure.", "The RbCl in the mixture lies 5 meV per atom below its usual form, which is in space group Fm-3m (COD 9009736).", "No moments survive from a start with parallel spins.", "In our runs, under 1% of the halogen-rich crystals that began from a measured structure were metals without moments. So the real crystal may distort, split its valences or take moments, and have a gap, though HSE06 seldom opened one in such a metal's own structure."], "on_the_method": {"known_error": "On compounds with a large volume per atom in our tests, it missed measured formation enthalpies by 0.06 eV per atom and volumes by 1.7% on average. Its competing phases and elements may have used any of our builds. Put on one zero, their energies agreed within 0.13 meV per atom in nine of ten, but about one magnetic run in fifty ended in another state."}}, "run_times": {"relaxation_and_ground_state": ["The learned potential PET-MAD, first guess at the structure, which DFT may not use (14 atoms): 21 s on 4 vCPUs (AMD EPYC).", "r²SCAN+rVV10 single point, 2 runs (14 atoms): 18 s (48 k-points, light settings) and 25 s (24 k-points, spin-polarised) on 4 vCPUs (Intel Xeon).", "r²SCAN+rVV10 single point, 3 runs (14 atoms): from 7 s (24 k-points, spin-polarised) to 15 s (216 k-points) on 16 vCPUs (Intel Xeon), summing to 32 s.", "r²SCAN+rVV10 relaxation, 5 runs (14 atoms): from 7 s (48 k-points, 2 steps) to 28 s (36 k-points, spin-polarised, 8 steps) on 16 vCPUs, summing to 72 s.", "r²SCAN+rVV10 single point with band energies (14 atoms, 120 k-points, bands at 181 k-points): 26 s on 16 vCPUs (Intel Xeon).", "Together these used 39 vCPU-minutes."]}}